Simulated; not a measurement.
{"conductor": "Cu (fcc)", "boundary": "Σ11 (332)[1-10] symmetric tilt boundary", "disorientation_deg": 50.5, "series": ["The resistance of grain boundaries in Cu (fcc): symmetric tilt about [1-10]", "The resistance of grain boundaries in Cu (fcc): the misorientation of the (113) twin, on other planes through [1-10]", "The resistance of the Σ11 (332)[1-10] symmetric tilt boundary in cubic conductors"], "method": "Landauer transmission at zero bias between two semi-infinite perfect crystals, from plane-wave PAW DFT in our DFT code, in r²SCAN, PBEsol and LAK (the meta-GGA of Lebeda, Aschebrock and Kümmel), all on one structure. The junction's potential comes from a slab of 142 atoms, with about 15 Å or more of each crystal, k-points that span 38 Å or more, a Gaussian smearing of 0.1 eV and no search for lower electronic states. The program then solved that slab again with Fermi–Dirac occupations at 300 K, on k-points that it chose for an error of 1% in the resistance (147 inequivalent ones in r²SCAN, where the table of runs counts the first run's). Each crystal's potential comes from a bulk run of its own. The plane waves fade out smoothly around 450 eV in r²SCAN, 360 eV in PBEsol and 570 eV in LAK. The conductance per area, G, is averaged over the electrons' energies at 300 K, with the atoms at rest, and is summed over 616 inequivalent k-points in r²SCAN, which the program refined. With G₁ and G₂ the perfect crystals' ballistic conductances, the specific resistance is 1/G − (1/G₁ + 1/G₂)/2, a formula that takes the arriving electrons' directions to be randomised. 1 fΩ m² is 10⁻¹⁵ Ω m².", "structure_found_by": "The clean boundary is flat, ordered and at 0 K. 1,352 trials on interatomic potentials, ranked by the learned potential PET-MAD, proposed its forms. r²SCAN relaxed the best in a periodic bicrystal, whose boundaries are about 12 Å apart, and this is the lowest that ended soundly, or the simplest that ties with it. It was then set between two perfect crystals at r²SCAN's lattice, which were held at the offset of that bicrystal's grains, and r²SCAN relaxed the 25 Å between them again, in a slab with about 7 Å or more of each.", "tests": "On 15 ordered grain boundaries in 11 conductors, 25 Å of each crystal in the slab changed the resistance by at most 0.5%. Relaxing a region about 10 Å thicker around each of those boundaries changed its resistance by at most 2%. As a second code, SIESTA with TBtrans repeated 200 of our smaller ordered boundaries in PBEsol, on the same structures and by the same formula. Of those, 95 had a guest, and 183 were drawn at random. It gave no result on 2 more. Our DFT code's whole resistance differed from SIESTA's by a median 1.3%, and by at most 20%.", "lab_check": "This method missed its lab check. As a share of what measured polycrystals show for each boundary crossed, which is itself uncertain by up to twofold, the median resistance of clean coincidence boundaries was about 90% in Al, 20% in Cu and 20% in Ni. Against less certain measurements it was about 50% in Au and 80% in Mo. Aluminium's coherent twin resisted 9 times as much as in its one measurement, in each of two programs. Earlier studies by this method missed too, as real boundaries in bulk metals resisted more than the calculated ones.", "results": {"r²SCAN": {"specific_resistance_fOhm_m2": 0.185, "conductance_per_fOhm_m2": 0.93, "perfect_crystal's_ballistic_conductance_per_fOhm_m2": 1.12, "percent_of_channels_reflected": 17.2, "program's_estimate_of_the_k_sum's_error_in_the_conductance_percent": 0.2}, "PBEsol": {"specific_resistance_fOhm_m2": 0.184, "conductance_per_fOhm_m2": 0.9306, "perfect_crystal's_ballistic_conductance_per_fOhm_m2": 1.12, "percent_of_channels_reflected": 17.1, "program's_estimate_of_the_k_sum's_error_in_the_conductance_percent": 0.2}, "LAK": {"specific_resistance_fOhm_m2": 0.188, "conductance_per_fOhm_m2": 0.9256, "perfect_crystal's_ballistic_conductance_per_fOhm_m2": 1.12, "percent_of_channels_reflected": 17.4, "program's_estimate_of_the_k_sum's_error_in_the_conductance_percent": 0.2}}, "range_across_methods_as_percent_of_their_mean": 2.4, "resistivity_that_one_such_boundary_across_a_line_every_10_nm_would_add_uOhm_cm": {"r²SCAN": 1.85, "PBEsol": 1.84, "LAK": 1.88}, "the_boundary": {"about": "In r²SCAN, for the clean boundary in the periodic bicrystal. A bond joins atoms within 3.05 Å. An atom is disturbed if its neighbours lie, as a root mean square, over a tenth of the shortest bond from their places in either grain.", "lattice_constants_A": [3.576, 3.576, 3.576], "energy_J_m2": 0.771, "excess_volume_A3_per_A2": 0.24, "repeat's_area_A2": 30.0, "the_boundary's_plane_is": "a glide plane", "disturbed_atoms_per_nm2": 40.0, "net_bonds_missing_per_nm2": 13.3, "shortest_distances_A": {"bicrystal": {"Cu–Cu": 2.35}, "bulk": {"Cu–Cu": 2.53}}}, "its_electrons": {"method": "r²SCAN", "percent_reflected_at_0.15_eV_below_the_Fermi_level_at_it_and_0.15_eV_above": [17, 17, 18], "least_and_most_Bader_charge_e": {"between_the_crystals": {"Cu": [-0.04, 0.03]}, "in_the_lower_crystal": {"Cu": 0.0}}}, "structure": {"repeat_in_the_plane_A": [[2.5284, 0.0, 0.0], [0.0, 11.8591, 0.0]], "lower_crystal": {"fills_the_heights_below_A": -0.262, "vectors_A": [[-2.5284, 0.0, 0.0], [0.0, -11.8591, 0.0], [1.2642, 2.1562, 0.3812]], "atoms_A": [["Cu", 0.0, 8.894, 6.027]]}, "atoms_between_A": [["Cu", 0.0, 9.974, -0.073], ["Cu", 1.264, 0.267, 0.311], ["Cu", 0.0, 2.421, 0.692], ["Cu", 1.264, 4.581, 1.068], ["Cu", 0.0, 6.742, 1.448], ["Cu", 1.264, 8.901, 1.831], ["Cu", 0.0, 11.052, 2.225], ["Cu", 1.264, 1.341, 2.606], ["Cu", 0.0, 3.503, 2.971], ["Cu", 1.264, 5.668, 3.348], ["Cu", 0.0, 7.828, 3.731], ["Cu", 1.264, 9.978, 4.131], ["Cu", 0.0, 0.259, 4.531], ["Cu", 1.264, 2.423, 4.876], ["Cu", 0.0, 4.589, 5.243], ["Cu", 1.264, 6.756, 5.627], ["Cu", 0.0, 8.91, 6.031], ["Cu", 1.264, 11.034, 6.464], ["Cu", 0.0, 1.347, 6.795], ["Cu", 1.264, 3.506, 7.14], ["Cu", 0.0, 5.672, 7.509], ["Cu", 1.264, 7.851, 7.91], ["Cu", 0.0, 9.934, 8.411], ["Cu", 1.264, 0.282, 8.708], ["Cu", 0.0, 2.457, 9.062], ["Cu", 1.264, 4.579, 9.399], ["Cu", 0.0, 6.811, 9.739], ["Cu", 1.264, 8.848, 10.478], ["Cu", 0.0, 11.071, 10.592], ["Cu", 1.264, 1.484, 10.968], ["Cu", 0.0, 3.563, 11.457], ["Cu", 1.264, 5.728, 11.5], ["Cu", 1.264, 11.657, 12.608], ["Cu", 0.0, 9.493, 12.651], ["Cu", 1.264, 7.413, 13.14], ["Cu", 0.0, 5.142, 13.515], ["Cu", 1.264, 2.918, 13.63], ["Cu", 0.0, 0.882, 14.369], ["Cu", 1.264, 10.509, 14.709], ["Cu", 0.0, 8.386, 15.046], ["Cu", 1.264, 6.212, 15.4], ["Cu", 0.0, 4.004, 15.697], ["Cu", 1.264, 1.921, 16.198], ["Cu", 0.0, 11.602, 16.599], ["Cu", 1.264, 9.436, 16.968], ["Cu", 0.0, 7.277, 17.313], ["Cu", 1.264, 5.105, 17.643], ["Cu", 0.0, 2.98, 18.077], ["Cu", 1.264, 0.826, 18.481], ["Cu", 0.0, 10.519, 18.864], ["Cu", 1.264, 8.353, 19.231], ["Cu", 0.0, 6.189, 19.577], ["Cu", 1.264, 4.048, 19.976], ["Cu", 0.0, 1.898, 20.377], ["Cu", 1.264, 11.597, 20.759], ["Cu", 0.0, 9.433, 21.137], ["Cu", 1.264, 7.27, 21.502], ["Cu", 0.0, 5.122, 21.882], ["Cu", 1.264, 2.972, 22.277], ["Cu", 0.0, 0.813, 22.66], ["Cu", 1.264, 10.511, 23.04], ["Cu", 0.0, 8.351, 23.416], ["Cu", 1.264, 6.197, 23.797], ["Cu", 0.0, 4.044, 24.181]], "upper_crystal": {"fills_the_heights_above_A": 24.37, "vectors_A": [[2.5284, 0.0, 0.0], [0.0, 11.8591, 0.0], [-1.2642, -2.1562, 0.3812]], "atoms_A": [["Cu", 0.0, 2.965, 18.081]]}}, "run_times": ["r²SCAN relaxation between two leads, in our DFT code (100 atoms): 18 s on one H200.", "r²SCAN transmission in our DFT code (142 atoms): 230 s on one H200.", "PBEsol transmission in our DFT code (142 atoms): 174 s on one H200.", "LAK transmission in our DFT code (142 atoms): 304 s on one H200."]}